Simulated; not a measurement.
{"material": "amorphous Si₀.₇Be₀.₃O₁.₇ on monolayer MoS₂", "family": "amorphous insulators on monolayer channels", "design": {"channel": "MoS2", "host": "Si", "guest": "Be", "share": 0.3, "nitrogen": 0}, "what": "band alignment of amorphous Si₀.₇Be₀.₃O₁.₇ and monolayer MoS₂, as the mean of 16 stacks", "method": "A stack is periodic, with one perfect trigonal prismatic sheet of 12 formula units between the two faces of a film of the insulator. The film was melted and quenched alone by the learned potential PET-MAD, with every mass set to 25 u, and four hydrogens on each face, which extra anions balance (two H₂O in an oxide). Restraints kept it within 21 Å, the anions apart, and each hydrogen on an anion near its face. That potential, with D3's dispersion, laid the sheet on the film and set the stack's height. Then r²SCAN+rVV10 relaxed its atoms for up to about eight steps at Γ, and r²SCAN at one other k-point lined up the sheet and the film's middle by the potentials at their atoms. The insulator's edges are medians over 6 cells of the glass alone, which PET-MAD quenched and r²SCAN relaxed. They are from PBE0 with 1/ε∞ of exact exchange, in one snapshot of PET-MAD's zero-point and 300 K vibrations. The sheet is cut from the 2H crystal, as r²SCAN+rVV10 relaxes that. Its edges are the free sheet's in HSE06, each moved as spin–orbit coupling moves r²SCAN's. The code is our DFT code, but for the crystal, the spin–orbit shifts and the glass's ε∞, which are VASP's. The optical permittivity is from r²SCAN in VASP.", "check_against_measurements": {"summary": "This method failed its check, against 20 barriers for holes by photoemission on MoS₂ and WS₂ of one or more layers. A change of insulator was 1.31 eV off (root mean square), where 0.5 was allowed and predicting no change gives 1.28. The values were 1.0 eV off, and the worst, one each of TiO₂ and ZnO, 2.5 eV. Three changes of channel on silica were 0.95 eV off, against 0.57. Six conduction edges by internal photoemission were from 0.4 eV too low to 1.4 eV too high. These figures are from before hydrogen was tethered to the anions in the melt. The channel's gap, which the barrier for electrons subtracts, is unchecked, as are the density, the permittivity and the bonds.", "properties": {}}, "caveats": ["The barriers rest on the dipoles of the film's faces, which the potential and the assumed amount of hydrogen set, and the standard errors leave that out. The potential feels no long-range field, and nothing keeps a film unpolarised. So a stack's barriers are for the film's middle, between faces whose own can differ by 2 eV. An insulator that is grown on a sheet may meet it quite differently, and its screening of the sheet's gap isn't included.", "A stack has a gap if r²SCAN gives it over 0.3 eV at its one k-point. The others are averaged in, and the mean is unsound if they are the majority.", "By our own rule, a cell is partly crystallised if its cations' strongest Bragg peak is over half a perfect crystal's. Glassy ones have 0.15 to 0.4 of it, and some lie between.", "The hybrid's gaps of these glasses can miss those of real films by about 2 eV either way. Silica's is 9.9 eV against a measured 8.9 (Afanas'ev and Stesmans, 2000).", "The quick quench leaves defects in some films, such as molecules of water, or silicon with under four anions."], "against_photoemission": "This very pair wasn't compared. In the check's SiO₂ on monolayer MoS₂, the insulator's conduction edge over the channel's valence edge is 1.41 eV above one group's measured value. In the check's SiO₂ on multilayer MoS₂, the insulator's conduction edge over the channel's valence edge is 0.97 eV above one group's measured value. This design may miss by another amount.", "percent_of_stacks_with_a_gap": 87.5, "channel_gap_ev": 2.088, "values": {"electron_barrier_ev": 3.12, "hole_barrier_ev": 3.838, "insulator_gap_ev": 9.046, "density_g_cm3": 2.247, "optical_permittivity": 2.228}, "standard_errors_of_sampling": {"electron_barrier_ev": 0.178, "hole_barrier_ev": 0.245, "insulator_gap_ev": 0.2, "density_g_cm3": 0.029, "optical_permittivity": 0.021}, "standard_deviation_between_stacks_ev": 0.696, "with_the_glass_edges_from": {"r2scan": {"electron_barrier_ev": 2.061, "hole_barrier_ev": 1.464}, "hse06": {"electron_barrier_ev": 2.307, "hole_barrier_ev": 2.341}, "dielectric_dependent_pbe0_at_rest": {"electron_barrier_ev": 3.305, "hole_barrier_ev": 4.075}}, "partly_crystallised_but_counted_with_the_rest": {"stacks": "0 of 16", "cells_of_the_glass": "0 of 6"}, "estimate_for_four_sheets": {"how": "No such stack was calculated. Four free sheets' edges are placed by the potentials at their outermost sheet's atoms, in the monolayer's line-up. They are from a 6×6 k-mesh, which can widen the gap by about 0.1 eV.", "electron_barrier_ev": 3.128, "hole_barrier_ev": 4.378, "channel_gap_ev": 1.541}, "definitions": "The barrier for holes is the channel's valence edge less the insulator's, and that for electrons is the insulator's conduction edge less the channel's. By our own rule, the glass's valence edge passes over one filled level for every 20 anions, which in oxides usually puts it 0.2 to 0.7 eV under the highest, and with nitrogen can put it further. Its conduction edge passes over up to as many empty levels that are spread over fewer than ten atoms.", "run_times": ["r²SCAN and HSE06 on the channel in our DFT code, 2 runs (3 to 12 atoms): 8 to 30 s each on 16 vCPUs (AMD EPYC, Intel Xeon).", "melt, quench and vibrations of the glass with PET-MAD, 6 runs (124 atoms): 3,229 to 3,577 s each on 4 vCPUs (AMD EPYC).", "r²SCAN relaxation of the glass in our DFT code, 6 runs (124 atoms): 152 to 653 s each on 16 vCPUs (AMD EPYC).", "levels of the glass in our DFT code, once with HSE06 and twice with dielectric-dependent PBE0, 6 runs (124 atoms): 196 to 462 s each on 16 vCPUs (AMD EPYC, Intel Xeon).", "melt and quench of the film with PET-MAD, 16 runs (147 atoms): 2,085 to 3,299 s each on 4 vCPUs (AMD EPYC).", "relaxation of the sheet on the film with PET-MAD and D3, 16 runs (183 atoms): 360 to 866 s each on 4 vCPUs (AMD EPYC).", "r²SCAN+rVV10 relaxation of the stack in our DFT code, 16 runs (183 atoms): 58 to 315 s each on 16 vCPUs (AMD EPYC, Intel Xeon)."]}